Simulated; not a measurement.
{"step": "MoOF2* → MoOF* + F*", "face": "Mo(111)", "about": "Part of a network of reactions for the thermal atomic layer deposition of Mo on itself. The slab was cut from the crystal at rev-vdW-DF2's lattice (a = 3.149 Å), and is 9.7 Å thick, with its lowest 50% of atoms held. In rev-vdW-DF2 its surface energy is 8% above that of the lowest face that was tried, (110). In rev-vdW-DF2's tests of this slab with Cl, CO and an adatom, a finer k-mesh than the energies' moved an energy of adsorption by up to 0.03 eV (1.5%), a wider cell (where the site was the same) by 0.010 eV (0.6%), and more held layers by 0.06 eV (3.7%), where the percentages are of those energies' mean size.", "method": "Plane-wave PAW DFT in our DFT code. rev-vdW-DF2 made the structures and vibrations, from starts that learned potentials proposed, and r²SCAN+rVV10, optB88-vdW and RPBE are single points on those structures. optB88-vdW is close kin to rev-vdW-DF2, so their agreement shows little, and RPBE has no dispersion, so it binds large fragments too weakly. A star marks what is adsorbed. Each fragment is alone in its cell on a clean face, where a film that grows is crowded and rough. Energies are electronic, with no zero-point energy unless they say so. The slab is Mo84, with its lowest 42 atoms held, in a cell of 1.20 nm² by 25 Å, with a dipole correction. Its k-mesh is 2×2 shifted for structures and 3×3 shifted for energies, which are extrapolated from a Gaussian smearing of 0.2 eV. Each energy had a search for lower electronic states. rev-vdW-DF2's also tested for a magnet, and the other methods have spin only where it found one. Wavenumbers are with the slab held still, so by the reduced mass the stretch of a bond to one of its atoms is too low, by up to about half where that atom is much the lighter. Reactants and products are each at their lowest found, and apart, from runs that aren't among those timed here. Atoms count as bonded within 1.22 times the sum of their covalent radii plus 0.1 Å, and hollows of different stacking aren't told apart.", "search": "The learned potential PET-MAD began 18 scans and 40 guesses with the bonds half made, and refined the lowest, which it also tried at 24 other places. Another learned potential climbed from 32 copies of the lowest tops. DFT tried 3 of the lowest paths, and a lower one may exist. Moves between sites and conformers are taken to be faster than the step. One calculator jumped between all these structures, which is the likely cause of any warning on its trajectory's energy.", "known_errors": ["Against 15 barriers of small molecules on Ru, Rh, Ir and NiAl, derived from measurements (three are those of functionals that match molecular beams, one of them RPBE), the mean absolute error was 0.41 eV (46% of the mean size) in rev-vdW-DF2, 0.50 (55%) in r²SCAN+rVV10, 0.35 (39%) in optB88-vdW and 0.16 (18%) in RPBE. On average rev-vdW-DF2 put the 7 from the gas 0.56 eV (77%) too low, the 5 splittings on the surface 0.29 eV (31%) too low and the 3 recombinations 0.28 eV (22%) too high. In rev-vdW-DF2, 29 differences between them of over 0.2 eV (0.87 on average) were 58% off, and 86% had the right sign. So rev-vdW-DF2 missed our pass mark (0.2 eV and 25%, with differences under 50% off and 85% right in sign). RPBE met it. Trends between faces are barely tested. No measured case had a halogen, a precursor or a large ligand, or was on Mo or a silicide.", "In all 26 whole reactions that were checked against tabulated enthalpies (of metal halides, carbonyls and RuO₄), all four methods put the way from the gaseous precursor to the film too far uphill, by a mean 1.6 to 1.9 eV a molecule (47% to 57% of the mean size). Their spread doesn't show this error, and how it's shared among the steps is unknown.", "A random 162 steps were searched again on PET-MAD alone, about three times as hard and from another seed. In rev-vdW-DF2 its top was over 0.1 eV lower (about 14% of a typical barrier) in 24, and that much higher in 11. Only 10 of the lower ones were converged saddles that lead to the products, and those were at most 0.5 eV lower.", "As a test of the program alone, VASP made r²SCAN+rVV10 single points on the same structures for 1099 steps of smaller fragments without spin. Its barriers differed from our DFT code's by a mean 0.004 eV (0.6% of their mean size), and by at most 0.03."], "outcome": "The top is a saddle that was converged on DFT's forces, with a negative curvature along its mode. DFT relaxations from its two sides gave the structures before and after it. Those could stop at 0.05 eV/Å, so either may be a shelf and no true minimum.", "top_above_the_reactants_eV": {"rev-vdW-DF2": 0.23, "r²SCAN+rVV10": 0.32, "optB88-vdW": 0.22, "RPBE": 0.13, "range": "0.19 eV, 84% of their mean size (0.10 eV without RPBE)"}, "reaction_energy_eV": {"rev-vdW-DF2": 0.1, "r²SCAN+rVV10": 0.22, "optB88-vdW": 0.07, "RPBE": -0.03, "range": "0.25 eV, 238% of their mean size (0.15 eV without RPBE)", "signs": "too near zero to tell"}, "rates": {"about": "By transition-state theory, at kT/h over the highest in free energy of the top and the two sides, with no tunnelling, diffusion or count of equivalent paths. Where two fragments meet, a constant is per site, and is to be multiplied by both coverages. The adsorbate's atoms vibrate harmonically on a rigid slab, with imaginary modes and those under 50 cm⁻¹ raised to that, which understates the entropy of what is loosely bound.", "°C": [200, 300, 400], "forward": {"rev-vdW-DF2_zero_point_change_to_the_top_eV": -0.02, "rev-vdW-DF2_prefactor_over_the_top_at_300_°C_per_s": "9.3e+12", "log10_rate_constant_per_s": {"rev-vdW-DF2": [10.7, 11.1, 11.4], "r²SCAN+rVV10": [9.7, 10.3, 10.7], "optB88-vdW": [10.8, 11.2, 11.5], "RPBE": [11.7, 12.0, 12.1], "range": [2.0, 1.7, 1.4], "range_without_RPBE": [1.1, 0.9, 0.8]}}, "backward": {"rev-vdW-DF2_zero_point_change_to_the_top_eV": 0.0, "rev-vdW-DF2_prefactor_over_the_top_at_300_°C_per_s": "2.3e+12", "log10_rate_constant_per_s": {"rev-vdW-DF2": [11.0, 11.2, 11.4], "r²SCAN+rVV10": [11.4, 11.5, 11.7], "optB88-vdW": [10.9, 11.2, 11.3], "RPBE": [10.7, 11.0, 11.2], "range": [0.7, 0.5, 0.5], "range_without_RPBE": [0.5, 0.3, 0.4]}}}, "in_rev-vdW-DF2": {"apart": {"MoOF2*": "Mo to 7 Mo; F to 1 Mo (×2); O to 2 Mo", "MoOF*": "Mo to 7 Mo; F to 1 Mo; O to 2 Mo", "F*": "F to 1 Mo"}, "along_the_path": {"before": {"eV_against_the_top_on_the_structures_mesh": -0.22, "parting_Mo1–F2_Å": 2.19, "bonded": "Mo to 7 Mo; F to 1 Mo (×2); O to 2 Mo"}, "top": {"eV_against_the_top_on_the_structures_mesh": 0.0, "parting_Mo1–F2_Å": 3.15, "bonded": "Mo to 7 Mo; F to 1 Mo (×2); O to 2 Mo"}, "after": {"eV_against_the_top_on_the_structures_mesh": -0.28, "parting_Mo1–F2_Å": 4.13, "bonded": "Mo to 7 Mo; F to 2 Mo; F to 1 Mo; O to 2 Mo"}}, "at_the_top": {"bonds_to_the_slab_Å": {"Mo1–Mo(s)": [2.51, 2.67, 2.8, 2.8, 3.02, 3.08, 3.1], "F2–Mo(s)": [1.91], "F3–Mo(s)": [2.15], "O4–Mo(s)": [2.07, 2.12]}, "own_bonds_Å": {"Mo1–F3": 2.04, "Mo1–O4": 1.96}, "bader_charge_e": -1.7, "bader_charges_e": {"Mo1": 0.73, "F2": -0.65, "F3": -0.7, "O4": -1.07}, "work_function_eV": {"clean": 4.27, "with_it": 4.71}, "d_band_centre_of_the_bonded_atoms_when_clean_eV": -0.17, "largest_move_of_a_slab_atom_Å": 0.26, "wavenumbers_cm-1": "38i 81 101 126 146 187 258 296 394 457 528 540", "structure_Å": "Mo1 0.00 0.00 0.98; F2 -0.97 2.77 2.12; F3 1.74 -0.13 2.04; O4 -1.90 -0.38 1.24; Mo(s) 0.04 -0.02 -1.53; Mo(s) -2.53 0.49 -0.59; Mo(s) 1.71 1.93 -0.71; Mo(s) 0.88 -2.47 -0.68; Mo(s) -1.67 -2.05 0.04; Mo(s) -0.76 2.45 0.25; Mo(s) 2.61 -0.52 0.11"}}, "run_times": ["a search for a fragment's poses with the learned potential PET-MAD (88 atoms): 403 s on 16 vCPUs (AMD EPYC).", "a search for a step's saddles with the learned potential PET-MAD (88 atoms): 1,020 s on 16 vCPUs (Intel Xeon).", "rev-vdW-DF2 search for a saddle and its ends in our DFT code, with the learned potential PET-MAD choosing the steps, 2 runs (88 atoms): 538 to 872 s each on 16 vCPUs (AMD EPYC, Intel Xeon).", "rev-vdW-DF2 relaxation of a slab in our DFT code (84 atoms): 71 s on 16 vCPUs (Intel Xeon).", "rev-vdW-DF2 single point on a slab in our DFT code, with a search for lower electronic states, 3 runs (84 to 88 atoms): 55 to 929 s each on 16 vCPUs (AMD EPYC, Intel Xeon).", "r²SCAN+rVV10 single point on a slab in our DFT code, with a search for lower electronic states, 2 runs (84 to 88 atoms): 183 to 293 s each on 16 vCPUs (AMD EPYC).", "optB88-vdW single point on a slab in our DFT code, with a search for lower electronic states, 2 runs (84 to 88 atoms): 81 to 148 s each on 16 vCPUs (Intel Xeon).", "RPBE single point on a slab in our DFT code, with a search for lower electronic states, 2 runs (84 to 88 atoms): 155 to 168 s each on 16 vCPUs (Intel Xeon).", "searches for saddles and their ends with a learned potential, and not DFT (88 atoms): 10 s on one shared H100.", "rev-vdW-DF2 force constants of an adsorbate by finite differences in our DFT code (88 atoms): 1,376 s on 16 vCPUs (Intel Xeon)."]}